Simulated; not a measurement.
{"series": "Ions by the loss of F from MF4(PH3), in the gas", "what_changes": "the central atom, M", "about": "These values are gathered from the members' own records, and the series may have further members that aren't given here. A pair of members is compared in the methods that have both. The methods disagree on it if two put it in opposite orders, each by more than any stated margin, and it's otherwise too close to tell if one is within that margin. Signs are counted likewise. A percentage is null where the mean size is within the margin. Agreement between methods doesn't show that they're right.", "quantities": [{"quantity": "the threshold at 0 K of dissociative attachment, with the electron on what is lost, in eV"}, {"quantity": "the threshold at 0 K of dissociative ionisation, in eV", "methods_and_checks": ["A threshold is the least energy that an electron has to bring for the parts at rest, with no barrier or resonance calculated, and a negative one means that the step gives out energy. Single points in PySCF, in a triple-zeta basis with diffuse functions (quadruple zeta for CCSD(T)), on ωB97X-D3(BJ) structures, with a shared spin–orbit shift and, unless the value is vertical, zero-point energy. A member may never have been made. Each ion has the lowest form that any start reached. Other isomers weren't searched for, and may lie lower. The check that follows covers only the members that are marked as within it. On 16 measured thresholds of dissociative ionisation (of halomethanes, three hydrides and three carbonyls), ωB97M-V is off by a mean of 0.25 eV (2.1%), which passes the limit of 3% that was set beforehand, as do its trends."], "members": [{"member": "e⁻ + TiF4(PH3) → TiF3(PH3)⁺ + F + 2 e⁻", "ωB97M-V": 12.8, "PBE0-D3(BJ)": 12.65, "r²SCAN-D4": 12.82, "B2GP-PLYP-D3(BJ)": 12.73, "CCSD(T)": 12.87}, {"member": "e⁻ + ZrF4(PH3) → ZrF3(PH3)⁺ + F + 2 e⁻", "ωB97M-V": 12.92, "PBE0-D3(BJ)": 12.73, "r²SCAN-D4": 12.88, "B2GP-PLYP-D3(BJ)": 12.87, "CCSD(T)": 12.96}, {"member": "e⁻ + HfF4(PH3) → HfF3(PH3)⁺ + F + 2 e⁻", "ωB97M-V": 13.04, "PBE0-D3(BJ)": 12.85, "r²SCAN-D4": 13.03, "B2GP-PLYP-D3(BJ)": 13.0, "CCSD(T)": 13.07}, {"member": "e⁻ + GeF4(PH3) → GeF3(PH3)⁺ + F + 2 e⁻", "ωB97M-V": 12.21, "PBE0-D3(BJ)": 12.04, "r²SCAN-D4": 12.21, "B2GP-PLYP-D3(BJ)": 12.11, "CCSD(T)": 12.22}, {"member": "e⁻ + SnF4(PH3) → SnF3(PH3)⁺ + F + 2 e⁻", "ωB97M-V": 12.37, "PBE0-D3(BJ)": 12.2, "r²SCAN-D4": 12.41, "B2GP-PLYP-D3(BJ)": 12.29, "CCSD(T)": 12.41}], "agreement": {"margin": 0.05, "all methods": {"on_each_member's_sign": {"agree": 5, "disagree": 0}, "on_each_pair's_order": {"agree": 10, "disagree": 0}}, "PBE0-D3(BJ) against ωB97M-V": {"on_each_member's_sign": {"agree": 5, "disagree": 0}, "on_each_pair's_order": {"agree": 10, "disagree": 0}, "mean_difference": -0.174, "mean_absolute_difference_as_percent_of_the_mean_size": 1.4, "mean_absolute_difference_in_changes_between_members_as_percent_of_their_mean_size": 4.5}, "r²SCAN-D4 against ωB97M-V": {"on_each_member's_sign": {"agree": 5, "disagree": 0}, "on_each_pair's_order": {"agree": 10, "disagree": 0}, "mean_difference": 0.002, "mean_absolute_difference_as_percent_of_the_mean_size": 0.2, "mean_absolute_difference_in_changes_between_members_as_percent_of_their_mean_size": 8.6}, "B2GP-PLYP-D3(BJ) against ωB97M-V": {"on_each_member's_sign": {"agree": 5, "disagree": 0}, "on_each_pair's_order": {"agree": 10, "disagree": 0}, "mean_difference": -0.068, "mean_absolute_difference_as_percent_of_the_mean_size": 0.5, "mean_absolute_difference_in_changes_between_members_as_percent_of_their_mean_size": 6.8}, "CCSD(T) against ωB97M-V": {"on_each_member's_sign": {"agree": 5, "disagree": 0}, "on_each_pair's_order": {"agree": 10, "disagree": 0}, "mean_difference": 0.038, "mean_absolute_difference_as_percent_of_the_mean_size": 0.3}}}, {"quantity": "the threshold at 0 K of dissociative attachment, with the electron on what remains, in eV"}]}